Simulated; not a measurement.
{"formula": "Sr3SnO", "space_group": "Pm-3m", "property": "Mössbauer parameters", "of": {"nucleus": "119Sn"}, "method": {"name": "r²SCAN+rVV10", "program": "dft", "known_error": "In our tests its isomer shifts missed 27 measured ones by 0.12 mm/s on average, and its splittings were typically a quarter off, and too large for tin(II)."}, "notes": ["The parameters are for atoms at rest. Velocities are for the γ ray of 23.87 keV.", "The isomer shift is against CaSnO₃ or SnO₂, from the density at the nucleus by a straight line that is fitted to the measured shifts of 27 sites. How well it ranks similar crystals hasn't been tested.", "The values leave out spin–orbit coupling."], "caution": "The crystal's structure or ground state is in some doubt; see the notes after the results.", "values": {"sites": {"Sn": {"isomer_shift_mm_per_s": 1.7, "quadrupole_splitting_mm_per_s": 0}}}, "structure": {"cell": {"a": 5.122}, "sites": [["Sr", "3c", 0, 0.5, 0.5], ["Sn", "1a", 0, 0, 0], ["O", "1b", 0.5, 0.5, 0.5]], "relaxed_in": "r²SCAN+rVV10", "starting_structure": "a guess, made by putting other elements into a known structure and scaling its cell"}, "measured": ["The measured isomer shift of its Sn atoms is 1.82 mm/s, against BaSnO₃, at 300 K, by Mössbauer spectroscopy, on a powder (Ikeda et al., arXiv:1911.12934, 2019)."], "ground_state": {"method": "r²SCAN+rVV10", "program": "dft", "energy_above_hull_meV_per_atom": 0, "magnetic_order": "none"}, "notes_on_the_results": {"notes": ["By Löwdin's projections, Sn's valence shell holds 1.27 s and 3.29 p electrons. These counts move charge from anions to cations, so they compare only between sites with like neighbours, and to about 0.03 electron. In a few test crystals an s electron was worth about +3.6 mm/s of shift, and a p electron −0.4.", "The remaining notes are on the crystal's structure and ground state.", "The crystal's relaxation began in space group Pnma with 20 atoms in the primitive cell, and ended within 0.03 Å of the higher symmetry of space group Pm-3m.", "The ground state's bands, in r²SCAN+rVV10, touch or overlap only slightly, and that functional can close a real gap."]}, "run_times": {"this_property": ["r²SCAN+rVV10 single point with electric field gradients, 2 runs (5 atoms): 12 s (1,372 k-points) and 17 s (3,456 k-points) on 4 vCPUs (AMD EPYC).", "r²SCAN+rVV10 single point (5 atoms, 686 k-points): 8 s on 4 vCPUs (AMD EPYC).", "Together these used 2.5 vCPU-minutes."]}}